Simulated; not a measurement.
{"formula": "BaTe3O8", "space_group": "C2/c", "property": "large polarons", "method": {"name": "r²SCAN, by Fröhlich's model and Feynman's solution of it, from the band masses, the Born charges and the vibrations at Γ", "program": "dft", "known_error": "In our tests on six simple semiconductors and halides, the electrons' coupling lay within 20% of the value that follows from measurements in five (listed by Devreese, arXiv:cond-mat/0004497) and was half of it in CuCl (whose measured phonon we took from memory), and holes, edges of d or f bands and compounds of Pb, Bi or Po weren't tested."}, "notes": ["Spin–orbit coupling is left out. Where an edge is made of the levels of Te, other than s levels, it can change that carrier's mass severalfold, and the other values change with the mass.", "Masses are in electron masses, at the polar phonons' energy from each band edge, and α is the Fröhlich coupling. The model leaves out short-range forces, which can trap a carrier whatever its α.", "Here k is in the reciprocal vectors of the cell that is given.", "The remaining notes are on the crystal's structure and ground state.", "The gap in r²SCAN is typically 20 to 30% too narrow, by our tests."], "caution": "Some of these results are doubtful; see the notes after them.", "structure": {"cell": {"a": 13.281, "b": 6.338, "c": 10.014, "beta": 115.09}, "sites": [["Ba", "4e", 0, 0.4436, 0.25], ["Te", "4a", 0, 0, 0], ["Te", "8f", 0.2076, 0.0958, 0.8578], ["O", "8f", 0.0853, 0.1919, 0.6641], ["O", "8f", 0.0863, 0.2267, 0.1018], ["O", "8f", 0.1039, 0.0648, 0.406], ["O", "8f", 0.1943, 0.3813, 0.907]], "relaxed_in": "r²SCAN", "starting_structure": "a guess, made by putting other elements into another crystal's structure, and relaxing or resizing it with learned potentials"}, "values": {"electron_frohlich_coupling": null, "electron_polaron_binding_meV": null, "electron_polaron_mass_m_e": null, "hole_frohlich_coupling": 5.69, "hole_polaron_binding_meV": null, "hole_polaron_mass_m_e": null, "mean_longitudinal_polar_phonon_meV": 55}, "ground_state": {"method": "r²SCAN", "program": "dft", "energy_above_hull_meV_per_atom": 17, "magnetic_order": "none"}, "notes_on_the_results": {"notes": ["ε∞ is 3.93 and ε₀ is 15.1, and 1/ε∞ − 1/ε₀, as a mean over directions, is 0.182. The longitudinal polar modes that screen most lie between 23 and 94 meV. One mean stands for them only roughly.", "Electrons, at the zone-boundary point k = (1, 0, 0): the conductivity mass is 0.61, and α uses ⟨√m⟩² = 0.56. Summed over the polar modes, α is 2.26, and with a mean phonon of 55 meV the length √(ħ/2mω) is 11.1 Å. The polaron is bound by 127 meV, and its mass is 0.97. None of these numbers for the electrons counts as a value, since in r²SCAN another valley at the zone-boundary point k = (0.5, 0.5, −0.5), or a flat stretch of the band, lies within 0.05 eV of their edge, and the model leaves that out.", "Holes, at a point near k = (0.93, 0, −0.15): the conductivity mass is 3.2, and α uses ⟨√m⟩² = 3.6. Summed over the polar modes, α is 5.69, and with a mean phonon of 55 meV the length √(ħ/2mω) is 4.4 Å. The polaron is bound by 346 meV, and its mass is 27. With the band's anisotropy, the coupling adds to the polaron's mass, to first order, as α = 7.34 would in a round band. By direction and band, the masses run from about 1.2 to 14 or more, so one mass stands for them only roughly. The polaron's binding and mass count as no value, since so strongly coupled a carrier may well trap itself and hop, which a large polaron's model doesn't describe. At the zone-boundary point k = (1, 0, 0) the valence bands are within 0.02 eV of this edge, so these carriers' values are rough.", "Each band within 0.12 eV of an edge is calculated out to 0.4 Å⁻¹ from it, and interpolated smoothly between the calculated directions. The conductivity mass is from the carriers' mean squared speed in those bands, by Boltzmann's weights. Their kT is set to two fifths of the phonons' energy, so that a parabolic band's current would be carried at that energy.", "For the coupling and the range of masses, a band is taken as a parabola in each direction, which understates α and the polaron's mass where it flattens further out. Where it doesn't reach the phonons' energy, the parabola is fitted where it comes nearest to that, and is rough. In the coupling, a split-off band counts by its Boltzmann factor at 300 K, or is left out if it's over 0.04 eV away and flat in some direction. A polaron's mass is the conductivity mass times the factor that Feynman's whole solution gives for the ellipsoid that best fits its band.", "The remaining notes are on the crystal's structure and ground state.", "Another structure of this formula, one built by analogy in space group P4_2/m, lies 7 meV per atom below the crystal."]}, "run_times": {"this_property": ["r²SCAN DFPT Γ-point phonons, permittivity and Born charges with their ground state (24 atoms, 30 k-points, further k-points of its own for the field's response): 4.2 min on 16 vCPUs (Intel Xeon).", "r²SCAN single point with band energies, 7 runs (24 atoms, 30 k-points): from 7 s (bands at 22 k-points) to 54 s (bands at 197 k-points) on 16 vCPUs, summing to 2.1 min.", "r²SCAN single point with band energies, 2 runs (24 atoms, 30 k-points, bands at 1 k-point): 28 to 29 s each on 4 vCPUs (Intel Xeon).", "Together these used 1.7 vCPU-hours."]}}